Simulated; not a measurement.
{"formula": "TcI2Cl2", "space_group": "Immm", "property": "refractive index and optical absorption", "method": {"name": "r²SCAN+rVV10 by independent particles, moved to HSE06's gap, without excitons, local fields, phonons or spin–orbit coupling", "program": "dft", "known_error": "We have no test on magnets, and in our tests on 54 other crystals with direct gaps over 1.2 eV, it missed the refractive index measured below the gap by 3% on average."}, "notes": ["In a magnet one shift for all transitions is crude, and those within an ion's own shell, which colour many such crystals, are missing. Local fields would lower the index and the absorption most for light polarised perpendicular to its chains. If p, d or f levels of I form a band edge, spin–orbit coupling mixes them, which can brighten a weak or forbidden transition, though not one that parity forbids.", "Spin–orbit coupling, which is left out, may change the gap and this spectrum.", "The onsets share the error of HSE06's gap. In our one test on a magnet of a 4d or 5d metal HSE06's gap was about 2 eV wider than the measured one, and in 44 magnetic insulators of 3d metals it missed by 0.7 eV on average.", "Coordinates of k are in the reciprocal axes of the conventional cell.", "The remaining notes are on the crystal's structure and ground state.", "Without a U, the gap in r²SCAN+rVV10 of a compound with moments on an open d shell can be several times too narrow.", "r²SCAN+rVV10 can choose the wrong magnetic order, or give one to a crystal that really has none."], "caution": "Some of these results are doubtful; see the notes after them.", "values": {"refractive_index_at_long_wavelengths": 2.74, "electronic_permittivity": 7.49, "refractive_index_at_589_nm": 3.57, "refractive_index_at_589_nm_by_polarisation": {"along a": 4.03, "along b": 3.11, "along c": 3.52}, "birefringence_at_long_wavelengths": 0.431, "birefringence_at_589_nm": 0.921, "abbe_number": null, "onset_of_direct_absorption_at_1_per_μm_eV": 1.94, "onset_above_band_gap_eV": 0.25, "onset_of_direct_absorption_at_10_per_μm_eV": 2.19, "direct_absorption_at_589_nm_per_μm": 7.0, "efficiency_of_an_ideal_solar_cell_0.5_μm_thick_by_direct_absorption_percent": 22.3}, "structure": {"cell": {"a": 7.388, "b": 8.098, "c": 9.371}, "sites": [["Tc", "4e", 0.2144, 0, 0], ["I", "4i", 0, 0, 0.2311], ["I", "4j", 0.5, 0, 0.1923], ["Cl", "8n", 0.226, 0.2869, 0]], "relaxed_in": "r²SCAN+rVV10", "starting_structure": "a calculated one from the Alexandria database"}, "ground_state": {"method": "r²SCAN+rVV10", "program": "dft", "energy_above_hull_meV_per_atom": 11, "magnetic_order": "antiferromagnetic"}, "notes_on_the_results": {"notes": ["Every transition is moved up by 0.73 eV, which makes the least direct gap 1.73 eV, as in HSE06. The band gap in HSE06 is 1.70 eV, and without phonons nothing is absorbed between the two.", "The transition across r²SCAN+rVV10's least direct gap, at the zone-boundary point k = (0, 0, 1), is weak: its Kane energy 2|p|²/m is 0.01 eV, as a mean over polarisations (0.00 along a, 0.03 along b and 0.00 along c). The first transition at that point whose mean Kane energy is 1 eV or more lies 2.78 eV higher.", "The polarisations' onsets lie close together: their spread, from where one reaches 1 per μm to where all do, is 0.05 eV.", "Up to 9 eV, the mean ε₂, smoothed by 0.1 eV, has peaks of 9.1 at 3.1 eV and 6.8 at 4.8 eV.", "Light of 589 nm lies above the direct gap, so the index there is the real part of a complex one, which we haven't tested and which can change fast with the wavelength. The mean index rises by 0.2171 from 656 to 486 nm, for an Abbe number of 11.8, which doesn't count, since the crystal absorbs at or near those wavelengths.", "Sunlight (AM1.5G) offers 22.6 mA/cm² above the band gap of 1.70 eV, of which a film 500 nm thick on a mirror, with no reflection at its front, absorbs 17.5. With only the radiative loss of a perfect absorber with that gap, a film's efficiency would be 22.3%."]}, "run_times": {"this_property": ["HSE06 single point with band energies (10 atoms, 3×3×3 k-mesh, bands at 7 k-points, spin-polarised): 37 s on 16 vCPUs (Intel Xeon).", "r²SCAN+rVV10 single point with independent-particle optics (10 atoms, 5×5×5 k-mesh, 124 bands, k·p interpolation between the k-points, spin-polarised): 51 s on 16 vCPUs (Intel Xeon).", "r²SCAN+rVV10 single point with independent-particle optics (10 atoms, 5×5×5 k-mesh, 1 k-point for the optics, 26 empty bands, spin-polarised): 38 s on 16 vCPUs (Intel Xeon).", "Together these used 34 vCPU-minutes."]}}